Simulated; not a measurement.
{"formula": "Cu3Ga3SiSe8", "space_group": "P-4", "property": "point defect", "of": {"defect": "N on Se's site", "site": ["Se", "4h", 0.2479, 0.2488, 0.3895]}, "method": {"name": "HSE06 supercell at one k-point, with the atoms held where r²SCAN left them after a search in PBEsol, and corrected for its size", "program": "VASP 6.6.1, with our DFT code for the band gap and the permittivities, and pydefect 0.10.1 for the correction", "known_error": "Only two deep acceptors' levels were checked, which were 0.06 and 0.13 eV deeper than measured; it binds localised holes less deeply than our study in r²SCAN, by up to 2 eV in the widest gaps."}, "notes": ["Charges from +1 to −1 were calculated, in a supercell of 60 atoms whose images lie 11.2 Å apart. There, at one mean-value k-point, away from Γ, VASP relaxed eleven defect structures with PBEsol, and then, with r²SCAN, the best at each charge that the defect held. A relaxation stops, often at its first step in the second functional, once it is predicted to gain under 4 meV more in the first or 8 meV in the second, and that gain is counted. One that runs out of steps may have up to 50 meV left. The size correction (after Kumagai and Oba) uses a static permittivity of 10.4 to 11.1 by axis. Of two sites it is on the one that is lowest at a charge of −1, by 0.60 eV in PBEsol. Its other charges were started only there, and on another site its levels may differ.", "Only the nearest neighbours are listed, so longer bonds may be left out.", "The remaining notes are on the crystal's structure and ground state.", "r²SCAN puts Cu's and Ag's filled d levels too high, so such a compound's gap is typically 0.6 to 1.1 eV too narrow, and can close."], "structure": {"cell": {"a": 5.612, "c": 10.688}, "sites": [["Cu", "1a", 0, 0, 0], ["Cu", "2g", 0, 0.5, 0.2611], ["Ga", "1c", 0.5, 0.5, 0], ["Ga", "2g", 0, 0.5, 0.7418], ["Si", "1b", 0, 0, 0.5], ["Se", "4h", 0.2479, 0.2488, 0.3895], ["Se", "4h", 0.247, 0.7483, 0.1297]], "relaxed_in": "r²SCAN", "starting_structure": "a calculated one from the Materials Project"}, "values": {"host_band_gap_eV": 1.98, "stable_charges": [0, -1], "further_charges_may_be_stable": true, "transition_levels": [{"charges": "0/-1", "above_valence_band_eV": 0.33, "below_conduction_band_eV": 1.65}]}, "ground_state": {"method": "r²SCAN", "program": "our DFT code", "energy_above_hull_meV_per_atom": 6, "magnetic_order": "none"}, "notes_on_the_results": {"notes": ["VASP then ran HSE06 on three of the defect's structures and on the perfect cell, with the atoms held. Those are the states that were stable in r²SCAN or might become so, and the hybrid hasn't tested any other charge. The valence-band top is the perfect cell's highest level, moved by r²SCAN's step from its k-point to the true top, and the gap of 2.0 eV is HSE06's by our DFT code.", "As the Fermi level rises through the gap, the defect's charge goes from 0 to −1. (0/−1) lies 0.33 eV above the valence-band top and 1.65 eV below the conduction-band bottom. No positive state was found to be stable in the gap (but no starting structure put a second hole into the first one's distortion).", "Counting from the valence-band top, the study from r²SCAN's energies, in the same gap, has (0/−1) at 0.38 eV. That study's energy at a charge of 0 isn't plain r²SCAN's, whose self-interaction tends to spread a carrier. The trapped hole's energy is taken from its orbital, as calculated in the same structure without that carrier.", "At a charge of −1, it has 1 Si at 1.68 Å, 1 Ga at 1.89 Å and 1 Cu at 1.97 Å, where Se had 1 Si at 2.30 Å, 1 Cu at 2.41 Å and 1 Ga at 2.43 Å, and lies 0.5 Å off the site. At a charge of 0, with one unpaired electron and 64% of the atoms' spin on one Cu and one N, it has 1 Si at 1.71 Å, 1 Cu at 1.91 Å and 1 Ga at 1.92 Å, where Se had 1 Si at 2.30 Å, 1 Cu at 2.41 Å and 1 Ga at 2.43 Å, and lies 0.6 Å off the site.", "With self-interaction taken out, the study in r²SCAN traps a hole 0.38 eV from the valence-band top, at a charge of 0. Methods can differ by half an eV or more on such a carrier, even on one structure."]}, "run_times": {"this_property": ["Our DFT code, r²SCAN single point (15 atoms, 36 k-points): 15 s on 4 vCPUs (Intel Xeon).", "Our DFT code, HSE06 single point with band energies (15 atoms, 75 k-points, bands at 2 k-points): 3.5 min on 16 vCPUs (AMD EPYC).", "Our DFT code, r²SCAN single point with band energies (15 atoms, 75 k-points, bands at 4 k-points): 22 s on 4 vCPUs (Intel Xeon).", "Our DFT code, r²SCAN DFPT Γ-point phonons, permittivity and Born charges with their ground state (15 atoms, 64 k-points, 216-point k-mesh for the density and further k-points of its own for the field's response): 3.0 min on 16 vCPUs (Intel Xeon).", "pydefect, finite-size charge corrections, 15 runs: 1 to 3 s each on 4 vCPUs, summing to 34 s.", "Its runs, timed or not, include those on the perfect crystal, and the semilocal search for the defect's structures."]}}